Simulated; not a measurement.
{"formula": "Sr2PdPt4Sn3", "space_group": "P-4m2", "property": "Bader charges", "method": {"name": "r²SCAN, with Bader's analysis of the density", "program": "our DFT code", "known_error": "In our tests on over 100 crystals, our DFT code's and VASP's mean charges of an element differed by 0.01 e in the median, and by about 0.3 e at most, in perchlorates, where our DFT code's match a calculation with all the electrons."}, "notes": ["Sites are numbered by element in the order of the structure's list, and are given only where an element's atoms differ by 0.05 e or more.", "A Bader charge is not an oxidation state: in a salt it's usually smaller, and in an alloy it also counts how the atoms share the space.", "Our own script averages the atoms' charges, and gives any maximum of the density on a bond between two like atoms of a non-metal or metalloid to those atoms.", "Electrons between the atoms, as in an electride, count as an atom's unless the density has a maximum there.", "The values leave out spin–orbit coupling."], "values": {"mean_charges_e": {"Sr": 1.44, "Pd": -0.3, "Pt": -1.07, "Sn": 0.57}, "charges_of_unlike_sites_e": {"Pt1": -0.94, "Pt2": -0.94, "Pt3": -1.2}, "mean_basin_volumes_Å3": {"Sr": 18.6, "Pd": 20.2, "Pt": 25.8, "Sn": 20.5}}, "structure": {"cell": {"a": 4.405, "c": 11.43}, "sites": [["Sr", "2g", 0, 0.5, 0.239], ["Pd", "1a", 0, 0, 0], ["Pt", "1c", 0.5, 0.5, 0.5], ["Pt", "1d", 0, 0, 0.5], ["Pt", "2g", 0, 0.5, 0.8587], ["Sn", "1b", 0.5, 0.5, 0], ["Sn", "2g", 0, 0.5, 0.6304]], "relaxed_in": "r²SCAN", "starting_structure": "a calculated one from the Alexandria database"}, "ground_state": {"method": "r²SCAN", "program": "our DFT code", "energy_above_hull_meV_per_atom": 65, "magnetic_order": "none"}, "run_times": {"this_property": ["Our DFT code, r²SCAN single point with Bader charges (10 atoms, 384 k-points): 47 s on 4 vCPUs (AMD EPYC)."]}}